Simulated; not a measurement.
{"material": "TiSi₂ on BeTe(110)", "family": "semiconductors under one contact", "design": {"semiconductor": "BeTe", "face": "(110)", "contact": "TiSi2"}, "name": "TiSi₂ on BeTe(110)", "semiconductor": "BeTe", "semiconductor_face": "(110)", "contact": "TiSi2", "contact_structure": "C54", "contact_space_group": "Fddd", "spin": "none, so any magnetic order is left out", "terminating_element": null, "segregated_element": null, "method": "Periodic cells of alternating semiconductor and contact, each with two interfaces and its own orientation of the contact, which takes the strain. The learned potential PET-MAD chose each cell's endings and arrangement. Our DFT code then relaxed all but the semiconductor's middle in r²SCAN (PAW, 480 eV). A barrier joins r²SCAN's Fermi level to the bulk's HSE06 band edges through the electrostatic potential in that middle, with spin–orbit coupling in the valence edge. It and the interface energy are means of the cell's two interfaces. The interface energy is against the bulk semiconductor and the strained contact, whose strain energy is the learned potential's, at the chemical potentials given, and against the pure element for any added atoms. A relaxation has settled once its forces are under 0.12 eV/Å and the next step promises under 0.03 eV, or once they are under 0.35 eV/Å and two steps have gained under 0.03 eV.", "check_against_measurements": {"summary": "The calculated electron barriers were compared with 84 published values, for cleanly laid metals and a few silicides on 16 semiconductors, and their difference between two semiconductors under one contact was 0.42 eV off (root mean square), or 0.38 eV without two partly finished cases. Diamond, SiC, GaN and ZnO were then set aside, as their barriers had been 0.6 to 1.2 eV off in separate checks of changing the contact, and on the other eleven it was 0.30 eV off, against 0.58 eV for predicting none, with barriers that were 0.16 eV too low on average, and nearly 0.4 eV on ZnS, ZnTe and CdTe. The difference between two contacts on one III–V crystal was worse than predicting none, and so was that between two nitrides or other such compounds on Si or Ge. On Ge, counting a later comparison, six of the seven contacts that were calculated under 0.35 eV measure 0.49 to 0.60. The ordered alloys, InAs, GaSb, AlSb, AlP, BP, BAs, BeTe, CdSe, the polar faces of CdS, compound contacts on any of these but Si and Ge, hole barriers, interface energies and the effect of changing the face are unchecked.", "properties": {"electron barrier": {"bar": "missed, with an error in a change of 0.42 eV, against a bar of 0.40 and 1.50 for predicting no change, once two partly finished cases are counted", "least_change_taken_as_resolved": "0.45 eV"}}, "failed": {"a barrier's change between two contacts on one III–V crystal": "an error in a change of 0.22 eV, against a bar of 0.40 and 0.17 for predicting no change", "a barrier's change between two nitrides or other such compounds on Si or Ge": "an error in a change of 0.36 eV, against a bar of 0.40 and 0.26 for predicting no change"}}, "notes": ["every interface is clean and at 0 K; the search lets the outer 3 to 4 Å of each crystal mix, which for a reactive metal can take up most or all of the contact, as that may be only 11 Å thick", "the search is short and can miss the lowest arrangement, and the barriers have no image lowering or band bending", "the k-mesh is shifted to leave out the zone's centre, so states at a band's very edge aren't sampled; a negative barrier means that the Fermi level lies in the band, and its size is rough", "VASP supplied the band edges' small steps from the k-mesh to the true extrema, and the spin–orbit shift"], "caution": "Some of these results are doubtful; see the notes after them.", "electron_barrier_eV": 1.87, "hole_barrier_eV": 0.54, "hse06_band_gap_eV": 2.41, "interface_energy_J_per_m2": 1.2, "values_are": "means over the cells", "cells_without_a_result": 0, "barrier_standard_error_eV": 0.07, "barrier_standard_error_is": "from the 0.14 eV by which such a contact's cells usually scatter", "chemical_potentials_against_the_elements_eV": {"Be": -0.47, "Te": -0.47, "Ti": -0.79, "Si": -0.4}, "cells": [{"contact_face": "(111)", "contact_strains_percent": [5.4, -4.6], "area_angstrom2": 45.3, "formula": "Be23Si26Te26Ti16", "electron_barrier_eV": 1.7, "hole_barrier_eV": 0.71, "interface_energy_J_per_m2": 0.92, "rough_electron_barriers_at_the_semiconductors_upper_and_lower_faces_from_the_field_in_its_middle_eV": [1.9, 1.5], "k_mesh": [6, 4, 1], "largest_force_eV_per_angstrom": 0.07, "relaxation_settled": true, "thickest_mixed_layer_angstrom": 0.0, "contact_atoms": 42, "contact_atoms_over_3.6_angstrom_from_the_semiconductors": 27, "structure_from_the_learned_potential": {"lattice_angstrom": [[0.0, 5.66, 0.0], [-8.005, 0.0, 0.0], [0.929, 0.256, 38.594]], "species": ["Si", "Si", "Si", "Si", "Si", "Si", "Ti", "Ti", "Si", "Ti", "Ti", "Be", "Te", "Te", "Te", "Te", "Be", "Be", "Be", "Be", "Te", "Te", "Te", "Te", "Be", "Be", "Te", "Te", "Be", "Be", "Te", "Te", "Be", "Be", "Te", "Te", "Be", "Be", "Te", "Te", "Be", "Be", "Te", "Te", "Be", "Be", "Te", "Te", "Be", "Be", "Te", "Te", "Be", "Be", "Be", "Be", "Te", "Te", "Te", "Te", "Si", "Ti", "Ti", "Ti", "Ti", "Si", "Si", "Si", "Si", "Si", "Si", "Si", "Si", "Ti", "Ti", "Ti", "Ti", "Si", "Si", "Si", "Si", "Si", "Si", "Si", "Si", "Ti", "Ti", "Ti", "Ti", "Si", "Si"], "cartesian_positions_angstrom": [[-0.715, 0.851, -15.76], [-4.644, 3.686, -15.718], [-6.383, 1.938, -15.529], [-2.347, 4.679, -15.362], [-6.99, 4.635, -14.669], [-3.072, 1.95, -14.392], [-4.761, 5.738, -14.259], [-0.648, 2.827, -14.267], [-7.118, 0.919, -13.312], [-1.504, 5.714, -13.272], [-5.61, 2.851, -13.259], [-2.124, 2.744, -12.172], [-3.82, 4.494, -11.936], [-7.903, 3.947, -11.752], [-5.967, 1.446, -10.115], [-2.034, 1.409, -10.055], [-7.973, 5.726, -9.949], [-4.046, 5.696, -9.848], [-6.014, 2.797, -8.038], [-1.983, 2.847, -7.997], [-7.995, 4.257, -7.994], [-4.008, 4.209, -7.971], [-6.004, 1.415, -6.004], [-2.001, 1.415, -6.004], [-4.002, 0.0, -6.004], [0.0, 0.0, -6.004], [-4.002, 4.245, -4.002], [0.0, 4.245, -4.002], [-2.001, 2.83, -4.002], [-6.004, 2.83, -4.002], [-2.001, 1.415, -2.001], [-6.004, 1.415, -2.001], [0.0, 0.0, -2.001], [-4.002, 0.0, -2.001], [0.0, 4.245, 0.0], [-4.002, 4.245, 0.0], [-6.004, 2.83, 0.0], [-2.001, 2.83, 0.0], [-6.004, 1.415, 2.001], [-2.001, 1.415, 2.001], [-4.002, 0.0, 2.001], [0.0, 0.0, 2.001], [-4.002, 4.245, 4.002], [0.0, 4.245, 4.002], [-2.001, 2.83, 4.002], [-6.004, 2.83, 4.002], [-2.001, 1.415, 6.004], [-6.004, 1.415, 6.004], [0.0, 0.0, 6.004], [-4.002, 0.0, 6.004], [-7.996, 4.209, 7.938], [-4.014, 4.253, 8.008], [-2.028, 2.837, 8.021], [-5.986, 2.808, 8.052], [-7.97, 5.791, 9.739], [-4.032, 5.718, 9.96], [-2.003, 1.428, 10.069], [-6.012, 1.493, 10.156], [-0.151, 4.441, 11.729], [-4.278, 4.23, 12.028], [-0.73, 1.88, 13.096], [-6.375, 2.778, 13.14], [-2.264, 5.588, 13.25], [-7.104, 5.636, 14.082], [-3.04, 2.793, 14.13], [-4.704, 0.965, 14.415], [-0.768, 3.795, 14.582], [-5.478, 3.762, 15.284], [-1.435, 0.89, 15.425], [-3.164, 4.783, 15.66], [-7.128, 1.939, 15.665], [-7.872, 4.784, 16.624], [-3.892, 1.975, 16.549], [-1.522, 2.886, 16.973], [-5.508, 5.713, 16.905], [-6.216, 2.926, 17.822], [-2.215, 5.747, 17.847], [-7.851, 1.027, 18.2], [-3.843, 3.832, 18.195], [-0.588, 3.853, 19.114], [-4.591, 1.024, 19.069], [-6.276, 4.878, 19.389], [-2.278, 2.049, 19.43], [-7.014, 2.036, 20.294], [-3.029, 4.905, 20.317], [-0.657, 5.809, 20.678], [-4.648, 2.984, 20.66], [-5.334, 5.842, 21.526], [-1.357, 3.016, 21.598], [-6.999, 3.949, 21.864], [-2.97, 1.102, 21.955]]}, "structure_relaxed_in_r2scan": {"lattice_angstrom": [[0.0, 5.66, 0.0], [-8.005, 0.0, 0.0], [0.976, 0.25, 38.659]], "species": ["Si", "Si", "Si", "Si", "Si", "Si", "Ti", "Ti", "Si", "Ti", "Ti", "Be", "Te", "Te", "Te", "Te", "Be", "Be", "Be", "Be", "Te", "Te", "Te", "Te", "Be", "Be", "Te", "Te", "Be", "Be", "Te", "Te", "Be", "Be", "Te", "Te", "Be", "Be", "Te", "Te", "Be", "Be", "Te", "Te", "Be", "Be", "Te", "Te", "Be", "Be", "Te", "Te", "Be", "Be", "Be", "Be", "Te", "Te", "Te", "Te", "Si", "Ti", "Ti", "Ti", "Ti", "Si", "Si", "Si", "Si", "Si", "Si", "Si", "Si", "Ti", "Ti", "Ti", "Ti", "Si", "Si", "Si", "Si", "Si", "Si", "Si", "Si", "Ti", "Ti", "Ti", "Ti", "Si", "Si"], "cartesian_positions_angstrom": [[-0.729, 0.862, -15.817], [-4.694, 3.69, -15.758], [-6.372, 1.897, -15.557], [-2.338, 4.651, -15.413], [-7.048, 4.684, -14.749], [-3.064, 1.935, -14.487], [-4.779, 5.737, -14.308], [-0.617, 2.806, -14.266], [-7.109, 0.906, -13.322], [-1.495, 5.716, -13.376], [-5.642, 2.871, -13.333], [-2.065, 2.746, -12.162], [-3.8, 4.484, -11.985], [-7.88, 4.034, -11.793], [-5.977, 1.443, -10.089], [-2.016, 1.422, -10.04], [-7.971, 5.718, -9.9], [-4.032, 5.701, -9.89], [-6.004, 2.799, -8.033], [-1.993, 2.851, -7.996], [-7.996, 4.245, -7.977], [-4.007, 4.227, -7.984], [-6.004, 1.415, -6.004], [-2.001, 1.415, -6.004], [-4.002, 0.0, -6.004], [0.0, 0.0, -6.004], [-4.002, 4.245, -4.002], [0.0, 4.245, -4.002], [-2.001, 2.83, -4.002], [-6.004, 2.83, -4.002], [-2.001, 1.415, -2.001], [-6.004, 1.415, -2.001], [0.0, 0.0, -2.001], [-4.002, 0.0, -2.001], [0.0, 4.245, 0.0], [-4.002, 4.245, 0.0], [-6.004, 2.83, 0.0], [-2.001, 2.83, 0.0], [-6.004, 1.415, 2.001], [-2.001, 1.415, 2.001], [-4.002, 0.0, 2.001], [0.0, 0.0, 2.001], [-4.002, 4.245, 4.002], [0.0, 4.245, 4.002], [-2.001, 2.83, 4.002], [-6.004, 2.83, 4.002], [-2.001, 1.415, 6.004], [-6.004, 1.415, 6.004], [0.0, 0.0, 6.004], [-4.002, 0.0, 6.004], [-8.019, 4.221, 7.942], [-4.04, 4.252, 8.011], [-2.048, 2.84, 8.015], [-6.012, 2.818, 8.041], [-8.016, 5.807, 9.75], [-4.078, 5.729, 9.948], [-2.056, 1.43, 10.047], [-6.044, 1.504, 10.126], [-0.181, 4.403, 11.728], [-4.336, 4.366, 12.126], [-0.689, 1.906, 13.137], [-6.34, 2.78, 13.137], [-2.219, 5.605, 13.245], [-7.061, 5.619, 14.03], [-2.985, 2.795, 14.147], [-4.692, 0.996, 14.399], [-0.727, 3.798, 14.602], [-5.481, 3.729, 15.31], [-1.45, 0.91, 15.414], [-3.111, 4.75, 15.665], [-7.105, 1.894, 15.655], [-7.829, 4.769, 16.634], [-3.834, 1.94, 16.57], [-1.492, 2.888, 16.949], [-5.47, 5.71, 16.87], [-6.193, 2.89, 17.824], [-2.183, 5.72, 17.851], [-7.846, 1.033, 18.189], [-3.831, 3.837, 18.175], [-0.578, 3.845, 19.105], [-4.588, 1.019, 19.062], [-6.224, 4.838, 19.4], [-2.244, 2.019, 19.433], [-6.968, 2.003, 20.306], [-2.99, 4.866, 20.34], [-0.634, 5.8, 20.672], [-4.612, 2.972, 20.661], [-5.311, 5.812, 21.544], [-1.335, 2.978, 21.609], [-6.978, 3.926, 21.862], [-2.969, 1.106, 21.942]]}}, {"contact_face": "(111)", "contact_strains_percent": [4.2, -3.5], "area_angstrom2": 90.6, "formula": "Be47Si54Te53Ti32", "electron_barrier_eV": 1.95, "hole_barrier_eV": 0.46, "interface_energy_J_per_m2": 1.3, "rough_electron_barriers_at_the_semiconductors_upper_and_lower_faces_from_the_field_in_its_middle_eV": [2.01, 1.89], "k_mesh": [4, 4, 1], "largest_force_eV_per_angstrom": 0.114, "relaxation_settled": true, "thickest_mixed_layer_angstrom": 0.0, "contact_atoms": 86, "contact_atoms_over_3.6_angstrom_from_the_semiconductors": 58, "structure_from_the_learned_potential": {"lattice_angstrom": [[8.005, 5.66, 0.0], [-8.005, 5.66, 0.0], [0.068, 3.954, 40.141]], "species": ["Si", "Si", "Si", "Si", "Si", "Si", "Si", "Si", "Si", "Si", "Si", "Si", "Ti", "Ti", "Ti", "Ti", "Ti", "Ti", "Ti", "Ti", "Si", "Si", "Si", "Te", "Te", "Be", "Te", "Te", "Te", "Te", "Te", "Te", "Be", "Be", "Be", "Be", "Be", "Be", "Be", "Be", "Te", "Te", "Te", "Te", "Te", "Te", "Te", "Te", "Be", "Be", "Be", "Be", "Te", "Te", "Te", "Te", "Be", "Be", "Be", "Be", "Te", "Te", "Te", "Te", "Be", "Be", "Be", "Be", "Te", "Te", "Te", "Te", "Be", "Be", "Be", "Be", "Te", "Te", "Te", "Te", "Be", "Be", "Be", "Be", "Te", "Te", "Te", "Te", "Be", "Be", "Be", "Be", "Te", "Te", "Te", "Te", "Be", "Be", "Be", "Be", "Te", "Te", "Te", "Be", "Be", "Be", "Te", "Be", "Be", "Be", "Be", "Te", "Te", "Be", "Te", "Te", "Te", "Te", "Be", "Te", "Be", "Te", "Te", "Si", "Si", "Si", "Ti", "Ti", "Ti", "Ti", "Ti", "Ti", "Ti", "Ti", "Si", "Si", "Si", "Si", "Si", "Si", "Si", "Si", "Si", "Si", "Si", "Si", "Si", "Si", "Si", "Si", "Ti", "Ti", "Ti", "Ti", "Ti", "Ti", "Ti", "Ti", "Si", "Si", "Si", "Si", "Si", "Si", "Si", "Si", "Si", "Si", "Si", "Si", "Si", "Si", "Si", "Si", "Ti", "Ti", "Ti", "Ti", "Ti", "Ti", "Ti", "Ti", "Si", "Si", "Si", "Si"], "cartesian_positions_angstrom": [[3.873, 4.772, -16.453], [-0.081, 7.626, -16.454], [-6.108, 6.201, -16.448], [-2.096, 3.346, -16.445], [-1.768, 9.442, -16.303], [-3.765, 5.208, -16.285], [0.232, 2.368, -16.237], [2.257, 6.627, -16.234], [-0.534, 5.217, -15.401], [1.519, 9.416, -15.272], [-4.577, 8.025, -15.252], [5.433, 6.581, -15.183], [-0.185, 11.297, -14.966], [-2.162, 7.188, -14.971], [3.86, 8.584, -14.856], [1.798, 4.324, -14.8], [5.019, 4.198, -14.12], [-4.955, 5.665, -14.094], [0.958, 6.988, -14.088], [-0.951, 2.832, -14.037], [-2.525, 4.818, -13.962], [1.326, 1.791, -13.889], [3.353, 6.203, -13.754], [-0.629, 8.99, -13.109], [0.054, 4.88, -12.356], [2.732, 7.841, -12.127], [-4.197, 4.272, -11.863], [3.728, 4.352, -11.83], [6.041, 7.147, -10.17], [-6.018, 7.148, -10.122], [-2.037, 7.138, -10.094], [2.003, 7.105, -9.948], [-0.062, 5.737, -9.979], [4.076, 5.754, -9.852], [-4.021, 5.806, -9.801], [0.002, 0.359, -9.545], [-1.98, 2.797, -8.073], [1.995, 2.815, -8.053], [-2.02, 8.433, -8.046], [2.016, 8.548, -7.968], [0.003, 4.25, -8.039], [-0.016, 9.882, -7.992], [4.014, 4.23, -7.973], [-3.984, 4.233, -7.974], [2.001, 7.075, -6.004], [-2.001, 7.075, -6.004], [-2.001, 1.415, -6.004], [2.001, 1.415, -6.004], [-4.002, 5.66, -6.004], [-8.005, 5.66, -6.004], [0.0, 5.66, -6.004], [4.002, 5.66, -6.004], [-4.002, 4.245, -4.002], [0.0, 9.905, -4.002], [0.0, 4.245, -4.002], [4.002, 4.245, -4.002], [-2.001, 8.49, -4.002], [2.001, 2.83, -4.002], [2.001, 8.49, -4.002], [-2.001, 2.83, -4.002], [-2.001, 7.075, -2.001], [2.001, 1.415, -2.001], [2.001, 7.075, -2.001], [-2.001, 1.415, -2.001], [0.0, 0.0, -2.001], [4.002, 5.66, -2.001], [-4.002, 5.66, -2.001], [0.0, 5.66, -2.001], [0.0, 9.905, 0.0], [4.002, 4.245, 0.0], [-4.002, 4.245, 0.0], [0.0, 4.245, 0.0], [2.001, 2.83, 0.0], [-2.001, 2.83, 0.0], [-2.001, 8.49, 0.0], [2.001, 8.49, 0.0], [2.001, 1.415, 2.001], [-2.001, 1.415, 2.001], [-2.001, 7.075, 2.001], [2.001, 7.075, 2.001], [4.002, 5.66, 2.001], [0.0, 5.66, 2.001], [-8.005, 5.66, 2.001], [-4.002, 5.66, 2.001], [4.002, 4.245, 4.002], [0.0, 4.245, 4.002], [0.0, 9.905, 4.002], [-4.002, 4.245, 4.002], [-2.001, 2.83, 4.002], [2.001, 8.49, 4.002], [2.001, 2.83, 4.002], [-2.001, 8.49, 4.002], [-2.001, 1.415, 6.004], [2.001, 7.075, 6.004], [2.001, 1.415, 6.004], [-2.001, 7.075, 6.004], [0.0, 5.66, 6.004], [-4.002, 5.66, 6.004], [4.002, 5.66, 6.004], [0.0, 0.0, 6.004], [-0.014, 4.214, 7.94], [4.028, 4.217, 7.979], [-4.04, 4.243, 7.999], [-2.039, 2.86, 7.977], [2.014, 2.828, 7.984], [-1.969, 8.511, 8.028], [0.015, 9.96, 8.144], [1.984, 8.453, 8.041], [0.058, 5.65, 9.882], [-4.101, 5.757, 9.905], [3.972, 5.624, 9.935], [-2.037, 7.022, 10.003], [2.039, 7.007, 9.978], [0.065, 0.33, 10.042], [5.899, 7.136, 10.003], [2.072, 1.624, 10.059], [-0.226, 4.117, 11.819], [-4.194, 4.418, 12.051], [-2.367, 2.855, 12.066], [4.426, 4.59, 12.229], [-2.217, 8.089, 12.247], [0.186, 7.964, 12.652], [-7.873, 5.759, 12.699], [-2.639, 6.427, 13.881], [3.584, 7.719, 13.915], [1.304, 3.512, 13.931], [5.805, 6.545, 14.008], [1.896, 9.636, 14.042], [-4.249, 8.33, 14.128], [-0.203, 5.59, 14.137], [-2.995, 3.984, 14.88], [2.976, 5.323, 14.923], [1.027, 1.151, 15.012], [-1.01, 8.279, 15.105], [-0.683, 3.036, 15.238], [-4.609, 5.932, 15.289], [1.424, 7.33, 15.402], [5.294, 4.465, 15.45], [4.622, 7.276, 16.235], [0.632, 10.126, 16.251], [-1.445, 5.908, 16.31], [2.58, 3.065, 16.334], [6.949, 6.28, 16.434], [2.969, 9.145, 16.467], [0.915, 4.915, 16.502], [-3.106, 7.727, 16.518], [-5.933, 6.285, 17.45], [-1.941, 3.454, 17.393], [0.1, 7.69, 17.486], [4.071, 4.879, 17.478], [-3.513, 5.424, 17.774], [0.47, 2.596, 17.76], [2.52, 6.851, 17.782], [-1.5, 9.66, 17.776], [5.711, 6.774, 18.675], [1.71, 9.606, 18.696], [-4.323, 8.202, 18.735], [-0.314, 5.355, 18.716], [0.116, 0.26, 19.031], [-3.878, 3.093, 19.033], [-1.905, 7.336, 19.048], [2.092, 4.517, 19.05], [-4.738, 5.883, 19.988], [-0.738, 3.05, 19.982], [1.272, 7.295, 19.982], [5.277, 4.474, 19.981], [1.614, 2.079, 20.204], [-2.387, 4.912, 20.206], [-0.364, 9.15, 20.186], [3.639, 6.332, 20.193], [-3.216, 7.689, 21.147], [0.776, 4.864, 21.148], [2.792, 9.113, 21.136], [6.79, 6.285, 21.132], [-0.805, 6.84, 21.47], [3.204, 4.015, 21.462], [-2.806, 2.603, 21.472], [-6.8, 5.43, 21.475], [0.42, 2.542, 22.426], [-3.597, 5.363, 22.434], [-1.591, 9.604, 22.39], [2.401, 6.774, 22.406], [-5.173, 7.328, 22.768], [-1.18, 4.51, 22.757], [0.824, 8.736, 22.699], [4.82, 5.925, 22.73]]}, "structure_relaxed_in_r2scan": {"lattice_angstrom": [[8.005, 5.66, 0.0], [-8.005, 5.66, 0.0], [0.087, 3.895, 40.141]], "species": ["Si", "Si", "Si", "Si", "Si", "Si", "Si", "Si", "Si", "Si", "Si", "Si", "Ti", "Ti", "Ti", "Ti", "Ti", "Ti", "Ti", "Ti", "Si", "Si", "Si", "Te", "Te", "Be", "Te", "Te", "Te", "Te", "Te", "Te", "Be", "Be", "Be", "Be", "Be", "Be", "Be", "Be", "Te", "Te", "Te", "Te", "Te", "Te", "Te", "Te", "Be", "Be", "Be", "Be", "Te", "Te", "Te", "Te", "Be", "Be", "Be", "Be", "Te", "Te", "Te", "Te", "Be", "Be", "Be", "Be", "Te", "Te", "Te", "Te", "Be", "Be", "Be", "Be", "Te", "Te", "Te", "Te", "Be", "Be", "Be", "Be", "Te", "Te", "Te", "Te", "Be", "Be", "Be", "Be", "Te", "Te", "Te", "Te", "Be", "Be", "Be", "Be", "Te", "Te", "Te", "Be", "Be", "Be", "Te", "Be", "Be", "Be", "Be", "Te", "Te", "Be", "Te", "Te", "Te", "Te", "Be", "Te", "Be", "Te", "Te", "Si", "Si", "Si", "Ti", "Ti", "Ti", "Ti", "Ti", "Ti", "Ti", "Ti", "Si", "Si", "Si", "Si", "Si", "Si", "Si", "Si", "Si", "Si", "Si", "Si", "Si", "Si", "Si", "Si", "Ti", "Ti", "Ti", "Ti", "Ti", "Ti", "Ti", "Ti", "Si", "Si", "Si", "Si", "Si", "Si", "Si", "Si", "Si", "Si", "Si", "Si", "Si", "Si", "Si", "Si", "Ti", "Ti", "Ti", "Ti", "Ti", "Ti", "Ti", "Ti", "Si", "Si", "Si", "Si"], "cartesian_positions_angstrom": [[3.896, 4.784, -16.423], [-0.064, 7.616, -16.472], [-6.104, 6.215, -16.443], [-2.108, 3.338, -16.467], [-1.761, 9.457, -16.313], [-3.753, 5.214, -16.271], [0.252, 2.398, -16.258], [2.304, 6.655, -16.215], [-0.522, 5.196, -15.403], [1.527, 9.413, -15.236], [-4.539, 8.018, -15.225], [5.449, 6.583, -15.124], [-0.174, 11.31, -14.986], [-2.122, 7.183, -15.013], [3.895, 8.607, -14.874], [1.828, 4.322, -14.704], [5.051, 4.219, -14.128], [-4.93, 5.659, -14.074], [0.959, 6.961, -14.107], [-0.953, 2.821, -14.062], [-2.423, 4.873, -13.896], [1.331, 1.805, -13.981], [3.368, 6.266, -13.744], [-0.594, 9.015, -13.147], [-0.032, 4.908, -12.344], [2.757, 7.845, -12.139], [-4.245, 4.299, -11.845], [3.573, 4.237, -11.935], [6.016, 7.094, -10.189], [-6.019, 7.138, -10.052], [-2.044, 7.154, -10.073], [1.992, 7.102, -9.962], [-0.079, 5.755, -9.936], [4.018, 5.72, -9.9], [-4.02, 5.813, -9.769], [-0.011, 0.33, -9.548], [-1.988, 2.774, -8.078], [1.993, 2.825, -8.02], [-2.028, 8.446, -8.027], [2.02, 8.539, -7.973], [-0.007, 4.239, -8.036], [-0.018, 9.873, -7.988], [4.0, 4.235, -7.989], [-3.976, 4.222, -7.968], [2.001, 7.075, -6.004], [-2.001, 7.075, -6.004], [-2.001, 1.415, -6.004], [2.001, 1.415, -6.004], [-4.002, 5.66, -6.004], [-8.005, 5.66, -6.004], [0.0, 5.66, -6.004], [4.002, 5.66, -6.004], [-4.002, 4.245, -4.002], [0.0, 9.905, -4.002], [0.0, 4.245, -4.002], [4.002, 4.245, -4.002], [-2.001, 8.49, -4.002], [2.001, 2.83, -4.002], [2.001, 8.49, -4.002], [-2.001, 2.83, -4.002], [-2.001, 7.075, -2.001], [2.001, 1.415, -2.001], [2.001, 7.075, -2.001], [-2.001, 1.415, -2.001], [0.0, 0.0, -2.001], [4.002, 5.66, -2.001], [-4.002, 5.66, -2.001], [0.0, 5.66, -2.001], [0.0, 9.905, 0.0], [4.002, 4.245, 0.0], [-4.002, 4.245, 0.0], [0.0, 4.245, 0.0], [2.001, 2.83, 0.0], [-2.001, 2.83, 0.0], [-2.001, 8.49, 0.0], [2.001, 8.49, 0.0], [2.001, 1.415, 2.001], [-2.001, 1.415, 2.001], [-2.001, 7.075, 2.001], [2.001, 7.075, 2.001], [4.002, 5.66, 2.001], [0.0, 5.66, 2.001], [-8.005, 5.66, 2.001], [-4.002, 5.66, 2.001], [4.002, 4.245, 4.002], [0.0, 4.245, 4.002], [0.0, 9.905, 4.002], [-4.002, 4.245, 4.002], [-2.001, 2.83, 4.002], [2.001, 8.49, 4.002], [2.001, 2.83, 4.002], [-2.001, 8.49, 4.002], [-2.001, 1.415, 6.004], [2.001, 7.075, 6.004], [2.001, 1.415, 6.004], [-2.001, 7.075, 6.004], [0.0, 5.66, 6.004], [-4.002, 5.66, 6.004], [4.002, 5.66, 6.004], [0.0, 0.0, 6.004], [-0.02, 4.222, 7.944], [4.02, 4.221, 7.978], [-4.042, 4.243, 7.987], [-2.042, 2.866, 7.973], [2.007, 2.835, 7.973], [-1.978, 8.518, 8.017], [0.004, 9.959, 8.14], [1.981, 8.463, 8.018], [0.039, 5.672, 9.863], [-4.108, 5.767, 9.867], [3.98, 5.649, 9.913], [-2.048, 7.04, 10.001], [2.029, 7.015, 9.943], [0.05, 0.331, 10.021], [5.894, 7.157, 10.005], [2.064, 1.617, 10.039], [-0.21, 4.131, 11.811], [-4.179, 4.474, 12.051], [-2.371, 2.882, 12.088], [4.434, 4.575, 12.187], [-2.201, 8.111, 12.237], [0.222, 7.946, 12.668], [-7.904, 5.753, 12.701], [-2.685, 6.383, 13.881], [3.549, 7.726, 13.919], [1.301, 3.508, 13.908], [5.792, 6.535, 14.037], [1.917, 9.689, 14.059], [-4.265, 8.36, 14.112], [-0.195, 5.584, 14.136], [-3.011, 3.981, 14.881], [2.956, 5.338, 14.946], [1.005, 1.14, 15.027], [-1.03, 8.309, 15.047], [-0.686, 3.042, 15.226], [-4.625, 5.958, 15.298], [1.439, 7.35, 15.402], [5.291, 4.486, 15.491], [4.598, 7.256, 16.24], [0.618, 10.115, 16.278], [-1.44, 5.899, 16.302], [2.574, 3.059, 16.333], [6.934, 6.279, 16.458], [2.98, 9.156, 16.472], [0.929, 4.919, 16.518], [-3.089, 7.731, 16.518], [-5.909, 6.27, 17.462], [-1.911, 3.45, 17.415], [0.126, 7.687, 17.485], [4.08, 4.877, 17.512], [-3.486, 5.428, 17.762], [0.488, 2.589, 17.75], [2.534, 6.853, 17.789], [-1.494, 9.646, 17.772], [5.706, 6.775, 18.688], [1.722, 9.605, 18.706], [-4.32, 8.194, 18.724], [-0.311, 5.359, 18.721], [0.108, 0.255, 19.037], [-3.881, 3.085, 19.031], [-1.905, 7.329, 19.056], [2.088, 4.497, 19.055], [-4.725, 5.866, 19.976], [-0.733, 3.034, 19.974], [1.276, 7.271, 19.978], [5.279, 4.456, 19.989], [1.631, 2.056, 20.217], [-2.361, 4.898, 20.219], [-0.35, 9.13, 20.202], [3.647, 6.318, 20.212], [-3.191, 7.675, 21.154], [0.807, 4.845, 21.154], [2.838, 9.099, 21.148], [6.82, 6.268, 21.144], [-0.789, 6.801, 21.461], [3.214, 3.981, 21.479], [-2.793, 2.574, 21.476], [-6.772, 5.396, 21.466], [0.439, 2.516, 22.457], [-3.59, 5.324, 22.437], [-1.587, 9.59, 22.415], [2.404, 6.746, 22.424], [-5.167, 7.291, 22.756], [-1.191, 4.49, 22.77], [0.808, 8.701, 22.667], [4.804, 5.901, 22.734]]}}, {"contact_face": "(100)", "contact_strains_percent": [1.9, -4.9], "area_angstrom2": 68.0, "formula": "Be36Si46Te42Ti25", "electron_barrier_eV": 1.93, "hole_barrier_eV": 0.48, "interface_energy_J_per_m2": 1.41, "k_mesh": [6, 2, 1], "largest_force_eV_per_angstrom": 0.111, "relaxation_settled": true, "thickest_mixed_layer_angstrom": 0.0, "contact_atoms": 71, "contact_atoms_over_3.6_angstrom_from_the_semiconductors": 48, "structure_from_the_learned_potential": {"lattice_angstrom": [[0.0, 5.66, 0.0], [-12.007, 0.0, 0.0], [-1.518, 2.689, 42.015]], "species": ["Si", "Si", "Ti", "Si", "Ti", "Si", "Si", "Si", "Ti", "Si", "Si", "Ti", "Si", "Si", "Ti", "Ti", "Te", "Te", "Te", "Te", "Te", "Be", "Te", "Be", "Be", "Be", "Be", "Be", "Te", "Te", "Te", "Te", "Te", "Te", "Be", "Be", "Be", "Te", "Te", "Te", "Be", "Be", "Be", "Te", "Te", "Te", "Be", "Be", "Be", "Te", "Te", "Te", "Be", "Be", "Be", "Te", "Te", "Te", "Be", "Be", "Be", "Te", "Te", "Te", "Be", "Be", "Be", "Te", "Te", "Te", "Be", "Be", "Be", "Te", "Te", "Te", "Be", "Be", "Be", "Be", "Be", "Te", "Te", "Te", "Be", "Be", "Te", "Te", "Be", "Be", "Te", "Te", "Te", "Te", "Ti", "Ti", "Ti", "Si", "Si", "Si", "Si", "Si", "Ti", "Ti", "Si", "Si", "Si", "Ti", "Ti", "Si", "Si", "Si", "Si", "Ti", "Ti", "Si", "Si", "Si", "Si", "Si", "Si", "Si", "Si", "Ti", "Ti", "Ti", "Ti", "Si", "Si", "Si", "Si", "Si", "Si", "Si", "Si", "Ti", "Ti", "Ti", "Ti", "Si", "Si", "Si", "Si", "Si", "Si", "Si", "Si", "Ti", "Ti"], "cartesian_positions_angstrom": [[-1.351, 1.338, -15.557], [-7.463, 1.231, -15.526], [-9.495, 5.069, -15.503], [-5.564, 3.148, -15.42], [-3.546, 5.004, -15.373], [-11.432, 3.185, -15.31], [-8.47, 3.109, -14.388], [-4.792, 1.207, -14.205], [-0.566, 5.048, -14.218], [-10.642, 1.18, -14.175], [-2.421, 3.208, -14.103], [-6.584, 4.998, -14.123], [-2.581, 0.864, -13.531], [-8.537, 0.72, -13.246], [-6.57, 2.37, -12.932], [-0.544, 2.11, -12.832], [-4.398, 4.142, -12.414], [-11.796, 4.432, -11.759], [-8.159, 4.251, -11.668], [-1.981, 1.451, -10.173], [-6.014, 1.422, -10.151], [-4.01, 5.691, -10.126], [-10.006, 1.494, -9.971], [-8.023, 5.749, -9.774], [-11.973, 5.78, -9.77], [-5.979, 2.812, -8.065], [-2.015, 2.816, -8.061], [-10.007, 2.837, -7.982], [-3.995, 4.263, -8.099], [-0.018, 4.217, -7.94], [-7.983, 4.214, -7.923], [-2.001, 1.415, -6.004], [-10.006, 1.415, -6.004], [-6.004, 1.415, -6.004], [0.0, 0.0, -6.004], [-8.005, 0.0, -6.004], [-4.002, 0.0, -6.004], [0.0, 4.245, -4.002], [-8.005, 4.245, -4.002], [-4.002, 4.245, -4.002], [-10.006, 2.83, -4.002], [-6.004, 2.83, -4.002], [-2.001, 2.83, -4.002], [-10.006, 1.415, -2.001], [-6.004, 1.415, -2.001], [-2.001, 1.415, -2.001], [-8.005, 0.0, -2.001], [-4.002, 0.0, -2.001], [0.0, 0.0, -2.001], [-8.005, 4.245, 0.0], [-4.002, 4.245, 0.0], [0.0, 4.245, 0.0], [-6.004, 2.83, 0.0], [-2.001, 2.83, 0.0], [-10.006, 2.83, 0.0], [-6.004, 1.415, 2.001], [-2.001, 1.415, 2.001], [-10.006, 1.415, 2.001], [-4.002, 0.0, 2.001], [0.0, 0.0, 2.001], [-8.005, 0.0, 2.001], [-4.002, 4.245, 4.002], [0.0, 4.245, 4.002], [-8.005, 4.245, 4.002], [-2.001, 2.83, 4.002], [-10.006, 2.83, 4.002], [-6.004, 2.83, 4.002], [-2.001, 1.415, 6.004], [-10.006, 1.415, 6.004], [-6.004, 1.415, 6.004], [0.0, 0.0, 6.004], [-8.005, 0.0, 6.004], [-4.002, 0.0, 6.004], [-0.018, 4.239, 7.989], [-7.996, 4.239, 7.985], [-4.0, 4.259, 8.045], [-10.018, 2.839, 7.996], [-5.977, 2.836, 8.0], [-2.026, 2.821, 8.011], [-7.974, 5.719, 9.928], [-0.051, 5.679, 9.972], [-10.021, 1.392, 9.978], [-5.964, 1.405, 10.002], [-2.042, 1.428, 10.022], [-4.001, 5.601, 10.139], [-10.088, 3.025, 11.731], [-7.956, 4.251, 11.862], [-0.039, 4.371, 11.988], [-5.922, 2.824, 11.961], [-2.021, 2.922, 11.97], [-4.025, 4.28, 12.278], [-1.527, 1.574, 13.956], [-6.124, 1.298, 14.081], [-9.921, 2.783, 14.261], [-8.032, 4.888, 14.616], [-5.066, 4.936, 15.726], [-10.991, 4.833, 15.804], [-6.954, 3.122, 15.891], [-1.06, 3.286, 15.895], [-9.076, 0.951, 15.969], [-2.953, 0.719, 15.977], [-3.126, 3.886, 16.854], [-5.016, 1.992, 16.914], [-11.021, 2.092, 16.972], [-7.011, 0.12, 17.007], [-9.003, 3.987, 17.025], [-0.878, 0.188, 17.037], [-2.018, 2.057, 18.174], [-8.015, 2.047, 18.202], [-5.964, 3.927, 18.223], [-10.082, 0.139, 18.263], [-4.102, 5.764, 18.251], [-11.97, 3.953, 18.278], [-8.01, 4.876, 19.367], [-2.028, 4.869, 19.346], [-5.996, 1.147, 19.381], [-12.015, 1.152, 19.387], [-4.022, 2.955, 19.36], [-10.033, 2.944, 19.398], [-7.041, 2.966, 20.62], [-1.055, 2.973, 20.622], [-8.988, 1.122, 20.626], [-2.995, 1.116, 20.605], [-5.02, 4.869, 20.616], [-11.02, 4.88, 20.628], [-11.025, 2.045, 21.766], [-5.016, 2.048, 21.777], [-8.991, 3.96, 21.771], [-3.001, 3.96, 21.777], [-7.034, 0.131, 21.778], [-1.047, 0.134, 21.764], [-10.04, 0.126, 23.007], [-4.039, 0.133, 23.02], [-12.008, 3.963, 23.003], [-5.991, 3.961, 23.026], [-8.009, 2.047, 23.017], [-2.036, 2.042, 23.017], [-2.006, 4.903, 24.165], [-8.011, 4.883, 24.166], [-11.99, 1.12, 24.144], [-5.977, 1.113, 24.18], [-10.057, 2.967, 24.148], [-4.051, 2.987, 24.196], [-1.038, 2.94, 25.379], [-7.027, 2.956, 25.401], [-3.004, 1.15, 25.44], [-9.002, 1.151, 25.383], [-11.061, 4.859, 25.412], [-5.036, 4.883, 25.504]]}, "structure_relaxed_in_r2scan": {"lattice_angstrom": [[0.0, 5.66, 0.0], [-12.007, 0.0, 0.0], [-1.515, 2.67, 42.057]], "species": ["Si", "Si", "Ti", "Si", "Ti", "Si", "Si", "Si", "Ti", "Si", "Si", "Ti", "Si", "Si", "Ti", "Ti", "Te", "Te", "Te", "Te", "Te", "Be", "Te", "Be", "Be", "Be", "Be", "Be", "Te", "Te", "Te", "Te", "Te", "Te", "Be", "Be", "Be", "Te", "Te", "Te", "Be", "Be", "Be", "Te", "Te", "Te", "Be", "Be", "Be", "Te", "Te", "Te", "Be", "Be", "Be", "Te", "Te", "Te", "Be", "Be", "Be", "Te", "Te", "Te", "Be", "Be", "Be", "Te", "Te", "Te", "Be", "Be", "Be", "Te", "Te", "Te", "Be", "Be", "Be", "Be", "Be", "Te", "Te", "Te", "Be", "Be", "Te", "Te", "Be", "Be", "Te", "Te", "Te", "Te", "Ti", "Ti", "Ti", "Si", "Si", "Si", "Si", "Si", "Ti", "Ti", "Si", "Si", "Si", "Ti", "Ti", "Si", "Si", "Si", "Si", "Ti", "Ti", "Si", "Si", "Si", "Si", "Si", "Si", "Si", "Si", "Ti", "Ti", "Ti", "Ti", "Si", "Si", "Si", "Si", "Si", "Si", "Si", "Si", "Ti", "Ti", "Ti", "Ti", "Si", "Si", "Si", "Si", "Si", "Si", "Si", "Si", "Ti", "Ti"], "cartesian_positions_angstrom": [[-1.425, 1.238, -15.601], [-7.463, 1.17, -15.587], [-9.486, 5.064, -15.493], [-5.593, 3.146, -15.451], [-3.53, 4.994, -15.362], [-11.502, 3.179, -15.399], [-8.362, 3.101, -14.473], [-4.784, 1.21, -14.216], [-0.587, 5.026, -14.199], [-10.675, 1.198, -14.225], [-2.384, 3.131, -14.211], [-6.585, 5.005, -14.097], [-2.574, 0.813, -13.467], [-8.563, 0.711, -13.289], [-6.575, 2.359, -12.919], [-0.55, 2.103, -12.819], [-4.412, 4.172, -12.447], [-11.745, 4.434, -11.779], [-8.192, 4.289, -11.665], [-1.957, 1.459, -10.149], [-6.024, 1.441, -10.13], [-4.005, 5.729, -10.093], [-9.996, 1.482, -9.942], [-8.013, 5.759, -9.749], [-11.968, 5.768, -9.768], [-5.98, 2.821, -8.052], [-2.007, 2.825, -8.047], [-10.007, 2.842, -7.967], [-3.994, 4.267, -8.099], [-0.013, 4.224, -7.937], [-7.984, 4.218, -7.919], [-2.001, 1.415, -6.004], [-10.006, 1.415, -6.004], [-6.004, 1.415, -6.004], [0.0, 0.0, -6.004], [-8.005, 0.0, -6.004], [-4.002, 0.0, -6.004], [0.0, 4.245, -4.002], [-8.005, 4.245, -4.002], [-4.002, 4.245, -4.002], [-10.006, 2.83, -4.002], [-6.004, 2.83, -4.002], [-2.001, 2.83, -4.002], [-10.006, 1.415, -2.001], [-6.004, 1.415, -2.001], [-2.001, 1.415, -2.001], [-8.005, 0.0, -2.001], [-4.002, 0.0, -2.001], [0.0, 0.0, -2.001], [-8.005, 4.245, 0.0], [-4.002, 4.245, 0.0], [0.0, 4.245, 0.0], [-6.004, 2.83, 0.0], [-2.001, 2.83, 0.0], [-10.006, 2.83, 0.0], [-6.004, 1.415, 2.001], [-2.001, 1.415, 2.001], [-10.006, 1.415, 2.001], [-4.002, 0.0, 2.001], [0.0, 0.0, 2.001], [-8.005, 0.0, 2.001], [-4.002, 4.245, 4.002], [0.0, 4.245, 4.002], [-8.005, 4.245, 4.002], [-2.001, 2.83, 4.002], [-10.006, 2.83, 4.002], [-6.004, 2.83, 4.002], [-2.001, 1.415, 6.004], [-10.006, 1.415, 6.004], [-6.004, 1.415, 6.004], [0.0, 0.0, 6.004], [-8.005, 0.0, 6.004], [-4.002, 0.0, 6.004], [-0.019, 4.242, 7.984], [-7.996, 4.243, 7.986], [-4.0, 4.259, 8.038], [-10.015, 2.846, 7.987], [-5.978, 2.837, 8.002], [-2.026, 2.825, 8.007], [-7.973, 5.721, 9.926], [-0.053, 5.691, 9.947], [-10.022, 1.399, 9.969], [-5.966, 1.409, 10.006], [-2.04, 1.432, 10.019], [-4.0, 5.606, 10.125], [-10.082, 3.037, 11.708], [-7.958, 4.248, 11.86], [-0.032, 4.386, 11.954], [-5.928, 2.825, 11.974], [-2.0, 2.945, 11.947], [-4.011, 4.271, 12.246], [-1.519, 1.608, 13.979], [-6.111, 1.266, 14.071], [-9.906, 2.81, 14.265], [-8.037, 4.893, 14.599], [-5.073, 4.934, 15.707], [-10.968, 4.846, 15.788], [-6.987, 3.122, 15.882], [-1.043, 3.333, 15.904], [-9.043, 0.946, 15.975], [-2.97, 0.699, 15.962], [-3.157, 3.894, 16.875], [-5.038, 1.981, 16.894], [-11.016, 2.088, 16.939], [-6.993, 0.112, 17.015], [-9.017, 3.984, 17.033], [-0.866, 0.156, 17.037], [-2.017, 2.049, 18.155], [-8.017, 2.043, 18.174], [-5.983, 3.905, 18.219], [-10.071, 0.155, 18.258], [-4.114, 5.786, 18.272], [-11.954, 3.93, 18.293], [-8.012, 4.873, 19.376], [-2.028, 4.862, 19.326], [-6.03, 1.121, 19.408], [-12.038, 1.133, 19.398], [-4.013, 2.962, 19.367], [-10.004, 2.962, 19.423], [-7.027, 2.978, 20.632], [-1.042, 2.986, 20.63], [-9.007, 1.103, 20.639], [-3.006, 1.106, 20.611], [-5.019, 4.866, 20.62], [-11.024, 4.878, 20.627], [-11.025, 2.045, 21.778], [-5.018, 2.033, 21.793], [-9.006, 3.942, 21.782], [-3.016, 3.937, 21.777], [-7.028, 0.135, 21.79], [-1.035, 0.148, 21.775], [-10.023, 0.133, 23.013], [-4.017, 0.132, 23.013], [-12.033, 3.955, 22.993], [-6.013, 3.945, 23.016], [-8.01, 2.042, 23.028], [-2.031, 2.041, 23.026], [-2.013, 4.882, 24.21], [-7.999, 4.87, 24.207], [-12.011, 1.094, 24.168], [-5.99, 1.08, 24.179], [-10.056, 2.977, 24.133], [-4.048, 2.983, 24.186], [-1.006, 2.948, 25.38], [-6.985, 2.947, 25.401], [-3.013, 1.144, 25.428], [-9.024, 1.146, 25.354], [-11.051, 4.852, 25.455], [-5.047, 4.873, 25.515]]}}, {"contact_face": "(111)", "contact_strains_percent": [5.6, -4.8], "area_angstrom2": 90.6, "formula": "Be46Si55Te53Ti33", "electron_barrier_eV": 1.91, "hole_barrier_eV": 0.49, "interface_energy_J_per_m2": 1.17, "rough_electron_barriers_at_the_semiconductors_upper_and_lower_faces_from_the_field_in_its_middle_eV": [1.84, 1.98], "k_mesh": [4, 4, 1], "largest_force_eV_per_angstrom": 0.097, "relaxation_settled": true, "thickest_mixed_layer_angstrom": 0.0, "contact_atoms": 88, "contact_atoms_over_3.6_angstrom_from_the_semiconductors": 60, "structure_from_the_learned_potential": {"lattice_angstrom": [[8.005, 5.66, 0.0], [-8.005, 5.66, 0.0], [-0.098, 5.013, 40.263]], "species": ["Si", "Si", "Si", "Si", "Si", "Si", "Si", "Si", "Si", "Si", "Si", "Si", "Ti", "Ti", "Ti", "Ti", "Ti", "Ti", "Ti", "Ti", "Si", "Si", "Si", "Te", "Te", "Te", "Be", "Te", "Te", "Te", "Te", "Te", "Te", "Be", "Be", "Be", "Be", "Be", "Be", "Be", "Be", "Te", "Te", "Te", "Te", "Te", "Te", "Te", "Te", "Be", "Be", "Be", "Be", "Te", "Te", "Te", "Te", "Be", "Be", "Be", "Be", "Te", "Te", "Te", "Te", "Be", "Be", "Be", "Be", "Te", "Te", "Te", "Te", "Be", "Be", "Be", "Be", "Te", "Te", "Te", "Te", "Be", "Be", "Be", "Be", "Te", "Te", "Te", "Te", "Be", "Be", "Be", "Be", "Te", "Te", "Te", "Te", "Be", "Be", "Be", "Be", "Te", "Te", "Te", "Te", "Be", "Be", "Be", "Be", "Be", "Be", "Be", "Be", "Te", "Te", "Te", "Te", "Te", "Te", "Be", "Te", "Te", "Ti", "Si", "Si", "Si", "Si", "Ti", "Ti", "Ti", "Ti", "Ti", "Ti", "Ti", "Ti", "Si", "Si", "Si", "Si", "Si", "Si", "Si", "Si", "Si", "Si", "Si", "Si", "Si", "Si", "Si", "Si", "Ti", "Ti", "Ti", "Ti", "Ti", "Ti", "Ti", "Ti", "Si", "Si", "Si", "Si", "Si", "Si", "Si", "Si", "Si", "Si", "Si", "Si", "Si", "Si", "Si", "Si", "Ti", "Ti", "Ti", "Ti", "Ti", "Ti", "Ti", "Ti", "Si", "Si", "Si", "Si"], "cartesian_positions_angstrom": [[0.936, 9.841, -16.632], [-1.136, 2.804, -16.609], [2.936, 5.64, -16.574], [-3.098, 7.091, -16.563], [7.354, 6.069, -16.402], [-2.7, 4.69, -16.355], [1.351, 7.46, -16.325], [3.288, 3.276, -16.297], [0.617, 4.708, -15.477], [4.564, 7.593, -15.394], [-5.428, 6.121, -15.37], [-1.417, 8.938, -15.32], [0.866, 2.231, -15.154], [5.014, 5.182, -15.093], [2.883, 9.332, -14.965], [-1.12, 6.478, -14.955], [0.323, 10.813, -14.245], [-1.785, 3.826, -14.187], [-3.859, 8.119, -14.137], [2.194, 6.437, -14.117], [0.623, 8.331, -14.0], [-3.487, 5.692, -14.019], [1.763, 3.891, -13.515], [-1.257, 1.388, -13.383], [4.005, 4.771, -12.496], [-0.114, 5.165, -12.334], [2.009, 8.516, -12.09], [-3.833, 4.047, -12.053], [0.027, 9.818, -11.72], [-6.006, 7.163, -10.163], [-2.104, 7.186, -10.1], [2.053, 7.122, -10.017], [6.052, 7.113, -9.977], [-4.047, 5.772, -9.92], [-0.094, 5.881, -9.915], [-7.939, 5.786, -9.79], [4.083, 5.822, -9.781], [1.989, 2.781, -8.09], [-2.013, 8.463, -8.035], [-1.998, 2.845, -7.997], [2.018, 8.52, -7.975], [0.005, 4.273, -8.059], [-4.003, 4.256, -8.007], [3.99, 4.219, -8.007], [0.005, 9.879, -7.951], [2.001, 7.075, -6.004], [-2.001, 7.075, -6.004], [-2.001, 1.415, -6.004], [2.001, 1.415, -6.004], [-4.002, 5.66, -6.004], [-8.005, 5.66, -6.004], [0.0, 5.66, -6.004], [4.002, 5.66, -6.004], [-4.002, 4.245, -4.002], [0.0, 9.905, -4.002], [0.0, 4.245, -4.002], [4.002, 4.245, -4.002], [-2.001, 8.49, -4.002], [2.001, 2.83, -4.002], [2.001, 8.49, -4.002], [-2.001, 2.83, -4.002], [-2.001, 7.075, -2.001], [2.001, 1.415, -2.001], [2.001, 7.075, -2.001], [-2.001, 1.415, -2.001], [0.0, 0.0, -2.001], [4.002, 5.66, -2.001], [-4.002, 5.66, -2.001], [0.0, 5.66, -2.001], [0.0, 9.905, 0.0], [4.002, 4.245, 0.0], [-4.002, 4.245, 0.0], [0.0, 4.245, 0.0], [2.001, 2.83, 0.0], [-2.001, 2.83, 0.0], [-2.001, 8.49, 0.0], [2.001, 8.49, 0.0], [2.001, 1.415, 2.001], [-2.001, 1.415, 2.001], [-2.001, 7.075, 2.001], [2.001, 7.075, 2.001], [4.002, 5.66, 2.001], [0.0, 5.66, 2.001], [-8.005, 5.66, 2.001], [-4.002, 5.66, 2.001], [4.002, 4.245, 4.002], [0.0, 4.245, 4.002], [0.0, 9.905, 4.002], [-4.002, 4.245, 4.002], [-2.001, 2.83, 4.002], [2.001, 8.49, 4.002], [2.001, 2.83, 4.002], [-2.001, 8.49, 4.002], [-2.001, 1.415, 6.004], [2.001, 7.075, 6.004], [2.001, 1.415, 6.004], [-2.001, 7.075, 6.004], [0.0, 5.66, 6.004], [-4.002, 5.66, 6.004], [4.002, 5.66, 6.004], [0.0, 0.0, 6.004], [-3.999, 4.234, 7.956], [-0.013, 4.219, 7.977], [0.007, 9.901, 8.02], [4.001, 4.244, 8.024], [-2.004, 2.82, 7.993], [1.997, 8.498, 8.001], [-2.01, 8.459, 8.051], [2.006, 2.812, 8.054], [-3.97, 5.827, 9.795], [-0.124, 5.744, 9.846], [-7.876, 5.783, 9.882], [3.968, 5.686, 10.001], [1.935, 7.05, 10.0], [6.032, 7.034, 10.01], [-2.015, 7.189, 10.116], [-5.947, 7.17, 10.147], [-4.02, 4.092, 11.621], [-0.105, 4.317, 11.909], [-1.988, 2.798, 11.995], [4.009, 4.539, 12.186], [0.313, 10.35, 12.229], [1.86, 8.004, 12.678], [-0.502, 8.266, 13.638], [5.848, 7.052, 13.78], [1.897, 4.226, 13.884], [-4.188, 5.643, 13.882], [2.076, 1.733, 14.024], [6.047, 4.584, 14.04], [0.088, 5.966, 14.088], [-3.893, 3.146, 14.116], [3.526, 6.087, 14.784], [-0.495, 3.262, 14.854], [1.478, 10.315, 14.885], [-2.554, 7.469, 14.95], [-0.252, 0.804, 15.234], [-2.242, 5.019, 15.246], [1.754, 7.842, 15.274], [3.78, 3.615, 15.32], [-0.922, 9.366, 16.177], [-2.882, 2.252, 16.2], [-5.008, 6.5, 16.238], [1.0, 5.089, 16.256], [1.446, 2.699, 16.469], [-0.549, 6.976, 16.469], [5.431, 5.516, 16.487], [-4.549, 4.096, 16.493], [-7.225, 5.565, 17.387], [-1.22, 4.14, 17.388], [-3.225, 8.397, 17.413], [2.794, 6.98, 17.367], [-0.958, 1.692, 17.755], [-2.963, 5.946, 17.726], [3.03, 4.53, 17.737], [1.048, 8.778, 17.729], [-3.65, 3.182, 18.685], [-5.654, 7.427, 18.67], [0.35, 6.019, 18.666], [-1.646, 10.264, 18.673], [-5.39, 4.974, 19.03], [0.613, 3.561, 19.02], [-1.383, 7.812, 19.024], [4.62, 6.393, 19.022], [-0.062, 0.789, 19.943], [-2.078, 5.032, 19.936], [3.924, 3.616, 19.931], [1.933, 7.864, 19.934], [0.328, 9.719, 20.206], [-1.668, 2.64, 20.216], [-3.674, 6.887, 20.21], [2.332, 5.476, 20.192], [5.643, 5.538, 21.129], [-4.348, 4.117, 21.134], [1.655, 2.7, 21.122], [-0.363, 6.944, 21.116], [3.906, 7.324, 21.484], [-6.094, 5.909, 21.482], [-0.087, 4.487, 21.453], [-2.102, 8.746, 21.461], [1.23, 8.805, 22.398], [-0.776, 1.726, 22.421], [-2.798, 5.974, 22.423], [3.238, 4.578, 22.388], [-0.516, 10.606, 22.736], [-2.501, 3.522, 22.753], [-4.531, 7.792, 22.783], [1.49, 6.352, 22.71]]}, "structure_relaxed_in_r2scan": {"lattice_angstrom": [[8.005, 5.66, 0.0], [-8.005, 5.66, 0.0], [-0.006, 5.064, 40.274]], "species": ["Si", "Si", "Si", "Si", "Si", "Si", "Si", "Si", "Si", "Si", "Si", "Si", "Ti", "Ti", "Ti", "Ti", "Ti", "Ti", "Ti", "Ti", "Si", "Si", "Si", "Te", "Te", "Te", "Be", "Te", "Te", "Te", "Te", "Te", "Te", "Be", "Be", "Be", "Be", "Be", "Be", "Be", "Be", "Te", "Te", "Te", "Te", "Te", "Te", "Te", "Te", "Be", "Be", "Be", "Be", "Te", "Te", "Te", "Te", "Be", "Be", "Be", "Be", "Te", "Te", "Te", "Te", "Be", "Be", "Be", "Be", "Te", "Te", "Te", "Te", "Be", "Be", "Be", "Be", "Te", "Te", "Te", "Te", "Be", "Be", "Be", "Be", "Te", "Te", "Te", "Te", "Be", "Be", "Be", "Be", "Te", "Te", "Te", "Te", "Be", "Be", "Be", "Be", "Te", "Te", "Te", "Te", "Be", "Be", "Be", "Be", "Be", "Be", "Be", "Be", "Te", "Te", "Te", "Te", "Te", "Te", "Be", "Te", "Te", "Ti", "Si", "Si", "Si", "Si", "Ti", "Ti", "Ti", "Ti", "Ti", "Ti", "Ti", "Ti", "Si", "Si", "Si", "Si", "Si", "Si", "Si", "Si", "Si", "Si", "Si", "Si", "Si", "Si", "Si", "Si", "Ti", "Ti", "Ti", "Ti", "Ti", "Ti", "Ti", "Ti", "Si", "Si", "Si", "Si", "Si", "Si", "Si", "Si", "Si", "Si", "Si", "Si", "Si", "Si", "Si", "Si", "Ti", "Ti", "Ti", "Ti", "Ti", "Ti", "Ti", "Ti", "Si", "Si", "Si", "Si"], "cartesian_positions_angstrom": [[0.94, 9.843, -16.645], [-1.135, 2.814, -16.638], [2.913, 5.621, -16.592], [-3.088, 7.085, -16.568], [7.345, 6.05, -16.431], [-2.735, 4.652, -16.335], [1.307, 7.436, -16.312], [3.254, 3.242, -16.303], [0.588, 4.685, -15.505], [4.512, 7.552, -15.426], [-5.451, 6.128, -15.344], [-1.42, 8.946, -15.322], [0.827, 2.214, -15.173], [4.974, 5.161, -15.07], [2.889, 9.347, -14.989], [-1.086, 6.492, -14.965], [0.313, 10.823, -14.266], [-1.746, 3.838, -14.18], [-3.877, 8.152, -14.112], [2.171, 6.405, -14.133], [0.624, 8.354, -13.981], [-3.489, 5.712, -14.041], [1.729, 3.864, -13.566], [-1.294, 1.377, -13.392], [3.956, 4.783, -12.489], [-0.115, 5.215, -12.374], [2.023, 8.486, -12.097], [-3.825, 4.07, -12.082], [0.053, 9.799, -11.742], [-5.997, 7.149, -10.131], [-2.084, 7.19, -10.079], [2.062, 7.115, -10.002], [6.059, 7.093, -9.975], [-4.026, 5.797, -9.875], [-0.075, 5.87, -9.921], [-7.934, 5.781, -9.78], [4.077, 5.827, -9.734], [1.99, 2.784, -8.067], [-2.009, 8.466, -8.019], [-1.985, 2.844, -7.992], [2.025, 8.521, -7.973], [0.01, 4.268, -8.06], [-3.99, 4.247, -8.007], [3.993, 4.211, -7.989], [0.009, 9.876, -7.951], [2.001, 7.075, -6.004], [-2.001, 7.075, -6.004], [-2.001, 1.415, -6.004], [2.001, 1.415, -6.004], [-4.002, 5.66, -6.004], [-8.005, 5.66, -6.004], [0.0, 5.66, -6.004], [4.002, 5.66, -6.004], [-4.002, 4.245, -4.002], [0.0, 9.905, -4.002], [0.0, 4.245, -4.002], [4.002, 4.245, -4.002], [-2.001, 8.49, -4.002], [2.001, 2.83, -4.002], [2.001, 8.49, -4.002], [-2.001, 2.83, -4.002], [-2.001, 7.075, -2.001], [2.001, 1.415, -2.001], [2.001, 7.075, -2.001], [-2.001, 1.415, -2.001], [0.0, 0.0, -2.001], [4.002, 5.66, -2.001], [-4.002, 5.66, -2.001], [0.0, 5.66, -2.001], [0.0, 9.905, 0.0], [4.002, 4.245, 0.0], [-4.002, 4.245, 0.0], [0.0, 4.245, 0.0], [2.001, 2.83, 0.0], [-2.001, 2.83, 0.0], [-2.001, 8.49, 0.0], [2.001, 8.49, 0.0], [2.001, 1.415, 2.001], [-2.001, 1.415, 2.001], [-2.001, 7.075, 2.001], [2.001, 7.075, 2.001], [4.002, 5.66, 2.001], [0.0, 5.66, 2.001], [-8.005, 5.66, 2.001], [-4.002, 5.66, 2.001], [4.002, 4.245, 4.002], [0.0, 4.245, 4.002], [0.0, 9.905, 4.002], [-4.002, 4.245, 4.002], [-2.001, 2.83, 4.002], [2.001, 8.49, 4.002], [2.001, 2.83, 4.002], [-2.001, 8.49, 4.002], [-2.001, 1.415, 6.004], [2.001, 7.075, 6.004], [2.001, 1.415, 6.004], [-2.001, 7.075, 6.004], [0.0, 5.66, 6.004], [-4.002, 5.66, 6.004], [4.002, 5.66, 6.004], [0.0, 0.0, 6.004], [-4.006, 4.222, 7.958], [-0.016, 4.213, 7.975], [-0.006, 9.89, 8.017], [3.993, 4.246, 8.017], [-2.01, 2.813, 8.002], [1.992, 8.488, 8.008], [-2.022, 8.463, 8.03], [2.001, 2.816, 8.034], [-3.988, 5.84, 9.764], [-0.128, 5.75, 9.828], [-7.911, 5.772, 9.871], [3.949, 5.645, 10.022], [1.935, 7.044, 10.027], [6.009, 7.023, 10.032], [-2.029, 7.179, 10.072], [-5.975, 7.157, 10.11], [-3.992, 4.114, 11.637], [-0.137, 4.344, 11.915], [-2.003, 2.77, 12.041], [4.003, 4.343, 12.156], [0.292, 10.355, 12.251], [1.874, 7.978, 12.734], [-0.438, 8.326, 13.73], [5.836, 7.06, 13.867], [1.889, 4.264, 13.852], [-4.167, 5.675, 13.866], [2.097, 1.76, 14.024], [5.967, 4.558, 14.042], [0.057, 5.987, 14.086], [-3.904, 3.171, 14.118], [3.48, 6.095, 14.798], [-0.531, 3.254, 14.878], [1.493, 10.326, 14.876], [-2.571, 7.508, 14.968], [-0.209, 0.826, 15.211], [-2.245, 5.042, 15.252], [1.754, 7.868, 15.291], [3.735, 3.626, 15.342], [-0.93, 9.411, 16.17], [-2.929, 2.263, 16.23], [-4.996, 6.521, 16.221], [0.979, 5.1, 16.255], [1.403, 2.692, 16.491], [-0.576, 6.991, 16.487], [5.356, 5.502, 16.498], [-4.588, 4.108, 16.52], [-7.25, 5.591, 17.385], [-1.26, 4.166, 17.407], [-3.257, 8.434, 17.433], [2.768, 7.012, 17.389], [-0.974, 1.714, 17.741], [-2.978, 5.973, 17.724], [3.005, 4.555, 17.748], [1.019, 8.8, 17.722], [-3.635, 3.195, 18.694], [-5.629, 7.447, 18.67], [0.372, 6.04, 18.671], [-1.629, 10.289, 18.672], [-5.362, 4.998, 19.028], [0.65, 3.584, 19.017], [-1.352, 7.838, 19.032], [4.654, 6.417, 19.028], [-0.02, 0.831, 19.926], [-2.029, 5.07, 19.922], [3.97, 3.661, 19.923], [1.979, 7.895, 19.918], [0.345, 9.74, 20.215], [-1.662, 2.656, 20.244], [-3.66, 6.906, 20.222], [2.341, 5.49, 20.22], [5.666, 5.569, 21.134], [-4.329, 4.152, 21.128], [1.664, 2.726, 21.122], [-0.352, 6.976, 21.126], [3.948, 7.367, 21.493], [-6.059, 5.945, 21.483], [-0.05, 4.527, 21.456], [-2.08, 8.784, 21.473], [1.306, 8.837, 22.401], [-0.696, 1.758, 22.439], [-2.722, 6.015, 22.43], [3.313, 4.607, 22.404], [-0.429, 10.636, 22.712], [-2.429, 3.557, 22.746], [-4.459, 7.818, 22.738], [1.571, 6.378, 22.709]]}}], "notes_on_the_results": {"notes": ["in cells 1, 2, 3 and 4 the two interfaces together are rich in the semiconductor's anions, as the search could choose among a face's endings and add atoms; a real contact with fewer to draw on could have another barrier", "the chemical potentials given are in the middle of the range that the two crystals allow; the search could add or remove atoms at those, as if from a reservoir, and the interface energy includes what that gained; had the two crystals been their only source, with pure elements left over, the same cells would give about 1.8 J/m², or less if those elements reacted in turn"]}, "run_times": ["structure search with the learned potential PET-MAD, 7 runs (91 to 231 atoms): 548 to 1,160 s each on 16 vCPUs (AMD EPYC).", "r²SCAN relaxation in our DFT code, 4 runs (91 to 187 atoms): 116 to 595 s each on 16 vCPUs (AMD EPYC, Intel Xeon).", "r²SCAN single point in our DFT code (91 atoms): 362 s on 16 vCPUs (AMD EPYC).", "r²SCAN single point in our DFT code, 2 runs (186 to 187 atoms): 147 to 190 s each on 60 vCPUs (AMD EPYC).", "r²SCAN single point in our DFT code (149 atoms): 170 s on 16 vCPUs (Intel Xeon)."]}